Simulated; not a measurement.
{"formula": "BaSr2WN4", "space_group": "Pmn2_1", "property": "relaxed structure and formation energy", "method": {"name": "r²SCAN", "program": "dft", "known_error": "On compounds other than oxides and halides in our tests, it missed measured formation enthalpies by 0.06 eV per atom and volumes by 1.6% on average. Its competing phases and elements may have used any of our builds. Put on one zero, their energies agreed within 0.13 meV per atom in nine of ten, but about one magnetic run in fifty ended in another state."}, "notes": ["A learned potential took the relaxation's first steps, and DFT finished it. No distortion of lower symmetry was looked for, except any that an order of spins or orbitals brings, so the crystal may be unstable against one.", "The values with spin–orbit coupling rest on a further run, with no atom moved. All the others leave it out.", "The hull is built from a list of measured and predicted phases of these elements, in the same method. Most of those were relaxed by a learned potential and then loosely by DFT, which in a few left the potential's cell as it was.", "In our tests the cohesive energies of 22 transition metals missed by 0.4 eV per atom on average, and a compound carries its elements' errors in proportion.", "A label such as N1 counts that element's sites, in the structure's order.", "The formation energy is relative to bcc Ba, fcc Sr (ferromagnetic in r²SCAN, unlike the real metal; the moments lower that metal by about 8 meV per Sr atom), bcc W and N₂ molecules.", "The gap in r²SCAN is typically 20 to 30% too narrow, by our tests."], "structure": {"cell": {"a": 8.154, "b": 6.756, "c": 5.914}, "sites": [["Ba", "2a", 0, 0.1471, 0], ["Sr", "4b", 0.244, 0.3247, 0.493], ["W", "2a", 0, 0.8125, 0.469], ["N", "2a", 0, 0.0871, 0.5277], ["N", "2a", 0, 0.794, 0.155], ["N", "4b", 0.1941, 0.6885, 0.5704]], "relaxed_in": "r²SCAN", "before_relaxation": {"source": "a calculated one from the Alexandria database", "space_group": "Pmn2_1", "cell": {"a": 8.139, "b": 6.815, "c": 6.014}, "sites": [["Ba", "2a", 0, 0.1429, 0], ["Sr", "4b", 0.2439, 0.327, 0.4915], ["W", "2a", 0, 0.8124, 0.4711], ["N", "2a", 0, 0.0876, 0.5286], ["N", "2a", 0, 0.7897, 0.1592], ["N", "4b", 0.1953, 0.6882, 0.5754]]}}, "values": {"formation_energy_eV_per_atom": -1.116, "energy_above_hull_meV_per_atom": 82, "cohesive_energy_eV_per_atom": 5.21, "band_gap_eV": 2.47, "gap_is_direct": false, "least_direct_gap_eV": 2.54, "density_g_per_cm3": 5.63, "volume_Å3_per_atom": 20.36, "magnetic_order": "none", "formation_energy_with_spin_orbit_eV_per_atom": -1.109, "band_gap_with_spin_orbit_eV": 2.47, "least_direct_gap_with_spin_orbit_eV": 2.53, "dimensions_of_bonding": 3, "is_polar": true, "nearest_neighbours_Å": {"W–N": 1.86, "Sr–N": 2.43, "Ba–N": 2.56}, "neighbours": {"Ba": "5 N at 2.56 to 3.15 Å [distorted BaN₅ trigonal bipyramid]", "Sr": "4 N at 2.43 to 2.56 Å [SrN₄ tetrahedron, angles 102 to 118°; 1 more N at 3.45 Å]", "W": "4 N (1 at 1.86 and 3 at 1.89 Å) [WN₄ tetrahedron, angles 104 to 114°]", "N1": "1 W at 1.89 Å, 2 Sr at 2.56 Å and 2 Ba at 2.82 and 3.15 Å", "N2": "1 W at 1.86 Å, 2 Sr at 2.43 Å and 1 Ba at 2.56 Å", "N3": "1 W at 1.89 Å, 2 Sr at 2.53 and 2.55 Å and 1 Ba at 2.76 Å"}, "shortest_distances_of_other_pairs_Å": {"Ba–W": 3.58, "Sr–W": 3.63, "Ba–Sr": 3.73, "Sr–Sr": 3.79}, "lowest_mixture_of_other_formulas": [{"formula": "Ba7Sr5W4N16", "space_group": "P2_1", "share_of_atoms": 0.571, "formation_energy_eV_per_atom": -1.182, "structure_is_by_analogy": true}, {"formula": "Sr3WN4", "space_group": "C2/c", "share_of_atoms": 0.429, "formation_energy_eV_per_atom": -1.183, "structure_is_by_analogy": true}], "energy_above_that_mixture_meV_per_atom": 67}, "notes_on_the_results": {"notes": ["Through its 5 N, Ba shares edges with 2 Sr and 1 W, and corners with 2 Ba (Ba–N–Ba 164°), 6 Sr and 3 W. Through its 4 N, Sr shares an edge with 1 Ba, and corners with 3 Ba, 4 Sr (Sr–N–Sr 96 to 118°) and 4 W. Through its 4 N, W shares an edge with 1 Ba, and corners with 3 Ba and 8 Sr.", "The crystal lies 82 meV per atom above another structure of this formula, one built by analogy with a form of BaCa₂WN₄, in space group Pbca. That structure has a formation energy of −1.197 eV per atom and 19.3 Å³ per atom, and is listed with 64 atoms in its primitive cell. On its own mesh of k-points, that structure's gap is 2.7 eV in r²SCAN.", "No moments survive from a start with parallel spins.", "The band gap is indirect, from the zone-boundary point k = (0, 0.5, 0) to Γ. The least direct gap lies at Γ. Here k is in the reciprocal axes of the conventional cell."]}, "run_times": {"relaxation_and_ground_state": ["The learned potential PET-MAD, first guess at the structure, which DFT may not use (16 atoms): 12 s on 4 vCPUs (AMD EPYC).", "r²SCAN single point, 3 runs (16 atoms): from 11 s (24 k-points) to 25 s (120 k-points) on 4 vCPUs (AMD EPYC), summing to 60 s.", "r²SCAN relaxation (16 atoms, 36 k-points, 6 steps): 25 s on 4 vCPUs (AMD EPYC).", "r²SCAN single point with band energies (16 atoms, 36 k-points, bands at 55 k-points): 12 s on 16 vCPUs (AMD EPYC).", "r²SCAN single point with band energies (16 atoms, 36 k-points, bands at 8 k-points): 13 s on 4 vCPUs (AMD EPYC).", "r²SCAN+SOC single point with band energies (16 atoms, 24 k-points, bands at 11 k-points): 18 s on 16 vCPUs (AMD EPYC).", "Together these used 15 vCPU-minutes."]}}